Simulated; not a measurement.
{"formula": "CaGaO(BO3)", "space_group": "Ccc2", "property": "point defect", "of": {"defect": "Ca vacancy"}, "method": {"name": "r²SCAN supercell at one k-point, searched from several starting structures in PBEsol, corrected for its size, and set against HSE06's band edges", "program": "VASP 6.6.1, with our DFT code for the band edges and the permittivity, and pydefect 0.10.1 for the correction"}, "notes": ["Charges from +4 to −2 were calculated, in a supercell of 84 atoms whose images lie 10.2 Å apart. There, at one mean-value k-point, away from Γ, VASP relaxed 49 defect structures with PBEsol, and then, with r²SCAN, the best at each charge that the defect held. A relaxation stops, often at its first step in the second functional, once it is predicted to gain under 4 meV more in the first or 8 meV in the second, and that gain is counted. One that runs out of steps may have up to 50 meV left. The size correction (after Kumagai and Oba) uses a static permittivity of 5.7 to 8.0 by axis.", "Only the nearest neighbours are listed, so longer bonds may be left out.", "The remaining notes are on the crystal's structure and ground state.", "The gap in r²SCAN is typically 20 to 30% too narrow, by our tests."], "caution": "Some of these results are doubtful; see the notes after them.", "structure": {"cell": {"a": 8.302, "b": 15.485, "c": 5.846}, "sites": [["Ca", "8d", 0.1421, 0.0909, 0], ["Ga", "8d", 0.0178, 0.2941, 0.2731], ["B", "8d", 0.24, 0.3917, 0.5401], ["O", "8d", 0.0368, 0.2288, 0.0182], ["O", "8d", 0.129, 0.0569, 0.5735], ["O", "8d", 0.1528, 0.3701, 0.7333], ["O", "8d", 0.1971, 0.3641, 0.3229]], "relaxed_in": "r²SCAN", "starting_structure": "a measured one from the Crystallography Open Database"}, "values": {"stable_charges": null, "transition_levels": null, "formation_energy_with_fermi_level_at_valence_band_top_eV": null, "formation_energy_with_fermi_level_in_mid_gap_eV": null}, "ground_state": {"method": "r²SCAN", "program": "our DFT code", "energy_above_hull_meV_per_atom": 10, "magnetic_order": "none"}, "notes_on_the_results": {"notes": ["The band edges are HSE06's, by our DFT code, 5.9 eV apart. Aligned by the mean electrostatic potential, HSE06's valence-band top lies 0.81 eV below r²SCAN's, and its conduction-band bottom 0.38 eV above r²SCAN's, whose gap is 4.66 eV with the supercell's settings. Unless it is said below, a deep level stays put while those edges move, so its depth changes by that edge's shift.", "The defect's levels aren't settled, since at a charge of 0 a run didn't finish or didn't settle.", "The study goes on without counting those runs of the defect, so none of the numbers below is settled. As the Fermi level rises through the gap, the defect's charge goes from +2 to +1, then 0, then −1, then −2. (+2/+1) lies 0.39 eV above the valence-band top and 5.47 eV below the conduction-band bottom. (+1/0) lies 1.31 eV above the valence-band top and 4.55 eV below the conduction-band bottom. (0/−1) isn't settled: it comes out 1.36 eV above the valence-band top and 4.49 eV below the conduction-band bottom, but would move towards the trapped hole's level by as much as that one is too deep. The crossing (0/−2) doesn't depend on that, and lies 2.00 eV above the valence-band top. (−1/−2) lies 2.63 eV above the valence-band top and 3.23 eV below the conduction-band bottom: its hole traps itself on a single O (one with 1 B, 1 Ca and 1 Ga neighbours). That comes from the closed shell's own orbital, counted from the band edge, which avoids the self-interaction that spreads such a carrier. This level moves with that edge, so HSE06's shift is no part of its depth.", "At a charge of −2, its 6 nearest O (at first 2.31 to 2.55 Å away) move by up to 0.6 Å outwards. At a charge of 0, one O atom nearby moves 2.3 Å, and then has 1 O at 1.49 Å. At a charge of +1, with one unpaired electron and 75% of the atoms' spin on two O, one O atom nearby moves 2.4 Å, and then has 1 O at 1.37 Å. At a charge of +2, one O atom nearby moves 2.5 Å, into the empty site, and then has 2 O at 1.45 to 1.50 Å. At a charge of −1 the defect has the trapped hole. 70% of its orbital is on one O, with 19% on another O nearby. The first O's bond to B, of 1.39 Å, shortens by 0.01 Å, its bond to Ga, of 1.89 Å, lengthens by 1.14 Å, and its bond to Ca, of 2.40 Å, lengthens by 0.05 Å. The O moves 0.44 Å relative to those neighbours.", "Formation energy, not settled: 2.74 eV with the Fermi level in mid-gap (2.91 eV at the valence-band top and −3.11 eV at the conduction-band bottom), under the conditions of growth that favour the defect most, with a chemical potential, counted from the element at 0 K, of −5.95 eV for Ca, in equilibrium with O₂ gas at 1000 K and 1 bar, solid Ca₂B₂O₅ from the Materials Project and solid CaB₂O₄ from the Materials Project. Under the conditions that favour it least, it costs 2.30 eV more. Where the energy is below zero, the defect would form until it had moved the Fermi level. These energies put the crystal 10 meV per atom above its competing phases of other formulas, which is within the functional's error, so it is taken as level with them, which narrows the chemical potentials' range or fixes them.", "At a charge of −1 the defect can capture an electron from the conduction-band bottom, which frees 3.23 eV. Its luminescence isn't settled, since its levels aren't, so these numbers are only for information. The atoms then move, by 9.3 amu^½ Å in mass-weighted distance, and give 2.09 eV to phonons, so the emission peaks at 1.13 eV. Of that relaxation, 0.39 eV is the correction for the cell's size, mostly for the ions' polarisation beyond it. The motion and its forces are only those within the cell. By the forces that set off that motion, the phonons' mean energy is 65 meV, and so the Huang–Rhys factor is 32. That makes the band 0.87 eV wide at half its height in the cold, and 0.94 eV at 300 K. The two states' parabolas cross 0.15 eV up, which is the classical barrier to capture without light. Any error in HSE06's gap passes into these energies.", "At a charge of +2, +1 and 0 at least one starting structure didn't settle, or rearranged the whole cell, and is left out. At a charge of 0 or above, the vacancy's holes can bond the anions around it in many ways. So further starting structures brought those anions together, or moved one towards the empty site. The most promising new structures, if any, were also relaxed in r²SCAN, and count where it finds them clearly lower. A still lower one isn't ruled out."], "on_the_method": {"known_error": "This sort of defect wasn't checked systematically, but donors' levels deeper than 0.1 eV were 0.4 eV from measured ones on average, and anion vacancies' 0.6 eV; formation energies were 0.5 eV off for Schottky and Frenkel pairs, nearly all in halides, and a like calculation of neutral oxygen vacancies was 0.8 eV off."}}, "run_times": {"this_property": ["Our DFT code, r²SCAN single point (28 atoms, 24 k-points): 9 s on 4 vCPUs (Intel Xeon 6975P-C).", "Our DFT code, HSE06 single point with band energies (28 atoms, 24 k-points, bands at 1 k-point): 1.7 min on 16 vCPUs (AMD EPYC).", "Our DFT code, r²SCAN single point with band energies (28 atoms, 48 k-points, bands at 4 k-points): 30 s on 4 vCPUs (AMD EPYC).", "Our DFT code, r²SCAN DFPT Γ-point phonons, permittivity and Born charges with their ground state (28 atoms, 24 k-points, further k-points of its own for the field's response): 82 s on 16 vCPUs (AMD EPYC).", "pydefect, finite-size charge corrections, 45 runs: 2 to 6 s each on 4 vCPUs, summing to 2.1 min.", "Its runs, timed or not, include those on the perfect crystal, and any on an element, but not those behind its hull of competing phases."]}}